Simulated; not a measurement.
{"formula": "MnB2O4", "space_group": "P2_1/c", "property": "refractive index and optical absorption", "method": {"name": "r²SCAN+U by independent particles, moved to HSE06's gap, without excitons, local fields, phonons or spin–orbit coupling", "program": "dft", "known_error": "We have no test on magnets, and in our tests on 54 other crystals with direct gaps over 1.2 eV, it missed the refractive index measured below the gap by 3% on average."}, "notes": ["In a magnet one shift for all transitions is crude, and those within an ion's own shell, which colour many such crystals, are missing.", "The onsets share the error of HSE06's gap. We have no test on such salts of divalent manganese, and in our tests on ten ionic halides without moments, to which it gave 4 to 6 eV, HSE06 was 1.1 to 2.6 eV narrower than the measured band gap.", "The remaining notes are on the crystal's structure and ground state.", "In our tests on oxides of divalent Mn or Ni, the gap in r²SCAN with a U was mostly too narrow, by up to 1.8 eV.", "r²SCAN+U can choose the wrong magnetic order, or give one to a crystal that really has none."], "structure": {"cell": {"a": 7.121, "b": 7.468, "c": 8.79, "beta": 94.13}, "sites": [["Mn", "4e", 0.0003, 0.2141, 0.3754], ["Mn", "4e", 0.4705, 0.7425, 0.6426], ["B", "4e", 0.1824, 0.0679, 0.1378], ["B", "4e", 0.2055, 0.5637, 0.3684], ["B", "4e", 0.302, 0.1005, 0.6199], ["B", "4e", 0.3119, 0.5977, 0.8838], ["O", "4e", 0.0097, 0.5044, 0.3289], ["O", "4e", 0.1685, 0.2481, 0.5813], ["O", "4e", 0.2217, 0.7481, 0.3067], ["O", "4e", 0.2315, 0.559, 0.0316], ["O", "4e", 0.2603, 0.5587, 0.5309], ["O", "4e", 0.297, 0.0618, 0.2858], ["O", "4e", 0.3226, 0.0575, 0.7835], ["O", "4e", 0.4891, 0.1568, 0.5791]], "relaxed_in": "r²SCAN+U (U = 1.7 eV on Mn)", "starting_structure": "a calculated one from the Materials Project"}, "values": {"refractive_index_at_long_wavelengths": 1.76, "electronic_permittivity": 3.09, "refractive_index_at_589_nm": 1.77, "refractive_index_at_589_nm_by_polarisation": {"at 31° from a": 1.76, "along b": 1.77, "at 35° from c": 1.79}, "birefringence_at_long_wavelengths": 0.021, "birefringence_at_589_nm": 0.021, "abbe_number": 75, "onset_of_direct_absorption_at_1_per_μm_eV": 6.28, "onset_above_band_gap_eV": 0.24, "onset_of_direct_absorption_at_10_per_μm_eV": 7.26, "direct_absorption_at_589_nm_per_μm": 0, "efficiency_of_an_ideal_solar_cell_0.5_μm_thick_by_direct_absorption_percent": 0.0}, "ground_state": {"method": "r²SCAN+U", "program": "dft", "energy_above_hull_meV_per_atom": 20, "magnetic_order": "antiferromagnetic"}, "notes_on_the_results": {"notes": ["Every transition is moved up by 1.13 eV, which makes the least direct gap 6.05 eV, as in HSE06. That is also its band gap, to within 0.02 eV.", "The transition across r²SCAN+U's least direct gap, at Γ, is forbidden or nearly so: its Kane energy 2|p|²/m is under 0.01 eV. The first transition at that point whose mean Kane energy is 1 eV or more lies 1.97 eV higher.", "The polarisations' onsets lie close together: their spread, from where one reaches 1 per μm to where all do, is 0.05 eV."]}, "run_times": {"this_property": ["HSE06 single point with band energies (56 atoms, 12 k-points, bands at 7 k-points, spin-polarised): 2.5 min on 16 vCPUs (AMD EPYC).", "r²SCAN+U single point with independent-particle optics, 2 runs (56 atoms, 90 k-points, spin-polarised): 2.2 min (1 k-point for the optics, 126 empty bands) and 60 min (163 empty bands) on 16 vCPUs (AMD EPYC).", "Together these used 17 vCPU-hours."]}}